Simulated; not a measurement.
{"formula": "Cs2TlCd2Br7", "space_group": "I4/mmm", "property": "effective masses", "method": {"name": "r²SCAN+rVV10 without spin–orbit coupling or phonons, as the bare bands' conductivity masses, averaged over each edge's carriers at 300 K", "program": "The DFT code and BoltzTraP2 26.3.1", "known_error": "We have no test on bands as narrow as its holes', whose masses depend strongly on the functional, and whose real carriers often hop as small polarons, while in our tests the electrons' masses of 12 semiconductors were 8% off HSE06's."}, "notes": ["A carrier's mass is the harmonic mean over directions.", "The distance to the next band is the least at one k-point, among the states within 0.1 eV of the edge.", "Spin–orbit coupling on its heavy atoms can change the masses markedly.", "Values are capped at 50 mₑ. A heavier mass is only rough, and the interpolation's noise can make it far too light.", "Coordinates of k are in the reciprocal axes of the conventional cell.", "The remaining notes are on the crystal's structure and ground state.", "Without spin–orbit coupling, the gap in r²SCAN+rVV10 of a halide of Tl or Pb is typically about 10% too narrow."], "caution": "Some of these results are doubtful; see the notes after them.", "structure": {"cell": {"a": 5.463, "c": 28.105}, "sites": [["Cs", "4e", 0, 0, 0.1781], ["Tl", "2a", 0, 0, 0], ["Cd", "4e", 0, 0, 0.4016], ["Br", "2b", 0, 0, 0.5], ["Br", "4e", 0, 0, 0.3055], ["Br", "8g", 0, 0.5, 0.0896]], "relaxed_in": "r²SCAN+rVV10", "starting_structure": "a calculated one from the Alexandria database"}, "values": {"electron_mass_mₑ": 0.4, "electron_masses_by_direction_mₑ": {"in the ab plane": 0.28, "along c": 1.8}, "electron_density_of_states_mass_mₑ": 0.47, "effective_density_of_conduction_states_at_300_K_per_cm3": 8.1e+18, "conduction_bottom_at": "Γ", "distance_to_the_next_conduction_band_eV": 1.35, "hole_mass_mₑ": 3.3, "hole_masses_by_direction_mₑ": {"in the ab plane": 2.3, "along c": "over 50"}, "hole_density_of_states_mass_mₑ": 7.6, "effective_density_of_valence_states_at_300_K_per_cm3": 5.3e+20, "valence_top_at": "near k = (0.4, 0.4, 0)", "distance_to_the_next_valence_band_eV": 0.0}, "ground_state": {"method": "r²SCAN+rVV10", "program": "dft", "energy_above_hull_meV_per_atom": 43, "magnetic_order": "none"}, "notes_on_the_results": {"notes": ["Holes, whose edge lies at a point near k = (0.4, 0.4, 0): 2.27 mₑ in the ab plane and 61 along c, with a harmonic mean of 3.34. Their density-of-states mass, with all bands and valleys, is 7.64 mₑ. At the edge's own wavevector, the next band lies 0.14 eV lower. Among the states within 0.1 eV of the edge, that vertical distance falls to zero.", "HSE06 puts the valence top at zone-boundary point k = (0.5, 0, 0.5), so the holes' masses may differ from these."]}, "run_times": {"this_property": ["r²SCAN+rVV10 single point with band energies (12 atoms, 25 k-points, bands at 21 k-points): 16 s on 4 vCPUs (Intel Xeon).", "r²SCAN+rVV10 single point with band energies, 5 runs (12 atoms, 25 k-points): from 14 s (bands at 125 k-points) to 26 s (bands at 320 k-points) on 16 vCPUs (Intel Xeon), summing to 1.7 min.", "BoltzTraP2, band interpolation and Boltzmann transport (12 atoms, 8 bands, 480 irreducible k-points): 8 s on 4 vCPUs (Intel Xeon).", "Together these used 29 vCPU-minutes."]}}